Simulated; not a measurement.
{"reaction": "InMe2(dmp) + H2O → InMe(OH)(dmp) + CH4", "what": "Exchange of Me in (3-dimethylaminopropyl)dimethylindium (DADI) with H2O, in the gas", "ligands": {"Me": "methyl", "dmp": "3-dimethylaminopropyl", "OH": "hydroxo"}, "about": "Each species is calculated as one uncharged molecule in vacuum, in its lowest form found, whatever its form in a real solid, liquid or vapour. Molecules are chosen to fill series, and some have never been made.", "series": ["Exchange of Me in InMe2Z with H2O, in the gas", "Exchange of Me in InMe2(dmp) with a co-reactant, in the gas"], "method": {"program": "The DFT code, in Gaussian basis sets, with all electrons and scalar relativity (X2C).", "structures": "Shapes, conformers and spins were searched with the learned potential OrbMol-v2. The lowest few of each spin were then relaxed in PBE0-D3(BJ), which also gave the harmonic vibrations. That used x2c-TZVPPall on C and H, and the energies' basis on other atoms.", "energies": "Single points on those structures, each with a search for lower electronic states, in x2c-TZVPPall (quadruple zeta from K on) with added diffuse functions, and with no counterpoise correction. Open shells are unrestricted, and so is a singlet where that lowers it. Each species has the spin that is lowest in ωB97M-V, which is the main method. ωB97M(2) is a double hybrid.", "CCSD(T)": "On restricted Hartree–Fock orbitals, in x2c-TZVPPall, plus MP2's change on going to x2c-QZVPPall with added diffuse functions. Hf to Hg instead have cc-pwCVTZ-PP and cc-pwCVQZ-PP, with core potentials. The valence is correlated, with any shells just under it, and the rest is frozen. It isn't extrapolated to a complete basis.", "thermal_terms": "An ideal gas at 1 bar, of rigid rotors with PBE0-D3(BJ)'s unscaled harmonic vibrations. The entropy of modes under about 100 cm⁻¹ is damped by Grimme's formula. Only one conformer counts, so entropies and free energies of floppy molecules are rough. All the methods share these terms, and the spin–orbit shift.", "charges_and_bond_orders": "Intrinsic charges and spin populations come from the DFT code's own form of intrinsic atomic orbitals, and bond orders are Wiberg–Mayer indices in similar orbitals.", "spin_orbit_coupling": "Its shift is that of self-consistent two-component PBE0, in a triple-zeta basis with spin–orbit core potentials on heavy atoms. A light degenerate radical has its first-order lowering instead, and a free F, Cl or Br atom has its hydride's shift plus that lowering (an atom's from the DFT code's built-in PBE atom)."}, "check_against_measurements": "This reaction counts as unchecked, as the check had too few cases like it. On 30 measured exchange enthalpies (nearly all the mean, per ligand, of replacing all of a centre's halides, methyls or hydrides with HF or water), ωB97M-V is off by a mean of 5 kJ/mol (11%), and passes the marks that were set beforehand.", "check_of_the_search": "Of 139 random reactions that were searched again, with 2.5 times the effort and other random starts, 0 of 263 species and 2 of 32 saddles came out over 4 kJ/mol lower. The largest fall in a barrier was 41 kJ/mol (13%). The reaction enthalpies moved by a mean of 0.1 kJ/mol (0.04%). That leaves out 1 whose repeat hadn't ended.", "products_less_reactants": {"enthalpy_at_298_K_kJ_per_mol": {"ωB97M-V": -72.2, "PBE0-D3(BJ)": -69.5, "r²SCAN-D4": -81.7, "ωB97M(2)": -76.0, "CCSD(T)": -72.5}, "agreement": "The 5 values agree on its sign. They span 12 kJ/mol, or 17% of ωB97M-V's.", "its_parts_kJ_per_mol": {"ωB97M-V electronic energy": -74.3, "spin–orbit shift": 0.2, "PBE0-D3(BJ) zero-point energy": 3.1, "heating to 298 K": -1.2}, "PBE0-D3(BJ)_entropy_at_298_K_J_per_mol_K": -12, "ωB97M-V_Gibbs_energy_at_1_bar_kJ_per_mol": {"298 K": -69, "500 K": -66, "700 K": -63}, "D3(BJ)_dispersion's_part_of_PBE0's_value_kJ_per_mol": 3.6}, "barrier": {"path": "One step, in the reactant's spin, in which one molecule of the co-reactant binds to the centre, and passes a hydrogen to the leaving ligand's donor atom. No other mechanism was searched, and one may be faster. Any complex of the two reactants isn't calculated here. Where a Lewis acid meets a base such as NH3 or H2O, the barrier from their complex can be higher by 100 kJ/mol or more.", "search": "It's the lowest found in 24 tries with the learned potential OrbMol-v2, refined in PBE0-D3(BJ). Only the potential's own saddle, which lies close by, was followed downhill to both sides.", "check_against_measurements": "This kind of step is unchecked, as the check had no such case. A check on 9 measured activation energies (of β-hydride elimination from alkyls of B, Al and Ga, and of the decay of SiH4, Si2H6 and GeH4) missed its marks, as only 5 gave a saddle in PBE0. With ωB97M-V added for such saddles, 9 of the same cases give one, and ωB97M-V is off by a mean of 10 kJ/mol (6.3%), and most on Si2H6, whose saddle lies under its products. Its changes between like molecules are 83% off, and too few are clear for a verdict.", "from_the_separate_reactants_to_the_saddle_without_tunnelling": {"enthalpy_at_298_K_kJ_per_mol": {"ωB97M-V": 65.1, "PBE0-D3(BJ)": 57.5, "r²SCAN-D4": 44.4, "ωB97M(2)": 68.6, "CCSD(T)": 71.1}, "agreement": "The 5 values agree on its sign. They span 27 kJ/mol, or 41% of ωB97M-V's.", "its_parts_kJ_per_mol": {"ωB97M-V electronic energy": 73.1, "spin–orbit shift": 0.3, "PBE0-D3(BJ) zero-point energy": -4.0, "heating to 298 K": -4.2}, "PBE0-D3(BJ)_entropy_at_298_K_J_per_mol_K": -149, "ωB97M-V_Gibbs_energy_at_1_bar_kJ_per_mol": {"298 K": 110, "500 K": 141, "700 K": 172}, "D3(BJ)_dispersion's_part_of_PBE0's_value_kJ_per_mol": -7.0}, "saddle_in_PBE0-D3(BJ)": {"imaginary_wavenumber_cm⁻¹": 1061, "breaking": [{"bond": "O–H", "length_Å": 1.164, "order": 0.46}, {"bond": "In–C", "length_Å": 2.495, "order": 0.34}], "forming": [{"bond": "C–H", "length_Å": 1.486, "order": 0.36}, {"bond": "In–O", "length_Å": 2.272, "order": 0.33}], "moving_hydrogen's_intrinsic_charge_e": 0.32, "centre's_intrinsic_charge_e": 1.0, "atoms_Å": "In 0.000 0.000 0.000; C 1.481 -2.004 0.122; H 0.955 -2.130 1.078; H 2.541 -1.932 0.378; H 1.317 -2.941 -0.421; C -1.918 -0.889 -0.413; H -2.724 -0.402 0.138; H -1.898 -1.944 -0.139; H -2.139 -0.816 -1.479; C 0.947 1.315 1.438; C 1.093 2.706 0.839; C -0.188 3.169 0.163; N -0.550 2.331 -0.982; C -1.960 2.472 -1.302; C 0.256 2.660 -2.149; H 1.913 0.891 1.712; H 0.341 1.353 2.347; H 1.914 2.722 0.117; H 1.353 3.449 1.602; H -0.115 4.221 -0.151; H -1.006 3.106 0.887; H -2.216 1.821 -2.139; H -2.568 2.181 -0.445; H -2.215 3.506 -1.577; H 0.099 3.706 -2.453; H -0.018 2.009 -2.978; H 1.311 2.499 -1.943; O 1.339 -0.228 -1.821; H 1.474 -1.089 -1.050; H 0.924 -0.586 -2.608"}}, "rates": {"method": "Transition-state theory for this one path, with no tunnelling or recrossing, for a free precursor molecule in 100 Pa of the co-reactant. It's capped where the step or its reverse would outrun the collisions of hard spheres 5 Å across. Where the two bind by over about 90 kJ/mol, most of the precursor can be held as their complex, and reacts more slowly than this. It's the forward rate alone, in the high-pressure limit, so a small molecule at a reactor's pressure can be far slower, and a surface far faster. The rates aren't checked against measurements, and an error of 10 kJ/mol changes one 8-fold at 300 °C. The methods share their entropies, whose error can be tenfold too, and isn't in the spread.", "200 °C": {"log10_of_the_rate_per_s": {"ωB97M-V": -5.1, "PBE0-D3(BJ)": -4.3, "r²SCAN-D4": -2.8, "ωB97M(2)": -5.5, "CCSD(T)": -5.8}, "spread_across_methods_in_powers_of_ten": 2.9, "in_ωB97M-V": {"set_by": "the saddle", "ΔH_kJ_per_mol": 65, "log10_of_the_prefactor_of_exp(−ΔH/RT)_per_s": 2.1}}, "300 °C": {"log10_of_the_rate_per_s": {"ωB97M-V": -3.8, "PBE0-D3(BJ)": -3.1, "r²SCAN-D4": -1.9, "ωB97M(2)": -4.1, "CCSD(T)": -4.4}, "spread_across_methods_in_powers_of_ten": 2.4, "in_ωB97M-V": {"set_by": "the saddle", "ΔH_kJ_per_mol": 66, "log10_of_the_prefactor_of_exp(−ΔH/RT)_per_s": 2.2}}, "400 °C": {"log10_of_the_rate_per_s": {"ωB97M-V": -2.9, "PBE0-D3(BJ)": -2.3, "r²SCAN-D4": -1.3, "ωB97M(2)": -3.2, "CCSD(T)": -3.4}, "spread_across_methods_in_powers_of_ten": 2.1, "in_ωB97M-V": {"set_by": "the saddle", "ΔH_kJ_per_mol": 67, "log10_of_the_prefactor_of_exp(−ΔH/RT)_per_s": 2.3}}}, "species": [{"species": "InMe2(dmp)", "name": "(3-dimethylaminopropyl)dimethylindium (DADI)", "formula": "C7H18InN", "spin": "singlet", "starts_relaxed": {"by the learned potential": 24, "by DFT, until clearly higher": 1}, "in_PBE0-D3(BJ)": {"bonds_to_the_centre": [{"ligand": "Me", "count": 2, "distances_Å": {"In–C": 2.176}, "bond_order": 0.83, "relaxed_force_constant_N_per_m": 178, "ligand's_intrinsic_charge_e": -0.36}, {"ligand": "dmp", "count": 1, "binds": "by 2 of its 2 possible donor atoms", "distances_Å": {"In–C": 2.196, "In–N": 2.426}, "sum_of_those_bonds'_orders": 1.1, "ligand's_intrinsic_charge_e": -0.16}], "angles_degrees": {"C–In–C": [119, 120], "C–In–N": [81, 101]}, "centre's_charge_e": {"intrinsic": 0.88, "Bader": 1.26}, "dipole_moment_D": 3.26, "highest_filled_level_eV": -6.17, "orbital_gap_eV": 5.82, "zero_point_energy_kJ_per_mol": 626.5, "entropy_at_298_K_J_per_mol_K": 488, "strongest_harmonic_infrared_bands_[cm⁻¹,km/mol]": [[716, 55], [3003, 116], [3021, 89], [3042, 55], [3129, 73]], "atoms_Å": "In 0.000 0.000 0.000; C 1.605 -1.017 -1.061; H 1.815 -1.979 -0.589; H 2.527 -0.433 -1.053; H 1.329 -1.215 -2.099; C -2.015 -0.818 -0.120; H -2.750 -0.123 0.290; H -2.079 -1.745 0.453; H -2.291 -1.049 -1.151; C 0.456 1.481 1.556; C 0.700 2.809 0.846; C -0.303 3.053 -0.271; N -0.245 2.022 -1.318; C -1.458 2.028 -2.123; C 0.920 2.203 -2.176; H 1.318 1.201 2.162; H -0.399 1.567 2.233; H 1.715 2.839 0.436; H 0.638 3.665 1.530; H -0.168 4.046 -0.725; H -1.311 3.022 0.152; H -1.403 1.243 -2.878; H -2.323 1.834 -1.489; H -1.597 2.992 -2.632; H 0.873 3.164 -2.706; H 0.964 1.396 -2.907; H 1.834 2.171 -1.586"}}, {"species": "H2O", "name": "water", "formula": "H2O", "smiles": "O", "spin": "singlet"}, {"species": "InMe(OH)(dmp)", "name": "(3-dimethylaminopropyl)(hydroxo)(methyl)indium", "formula": "C6H16InNO", "spin": "singlet", "starts_relaxed": {"by the learned potential": 32, "by DFT, until clearly higher": 2}, "in_PBE0-D3(BJ)": {"bonds_to_the_centre": [{"ligand": "Me", "count": 1, "distances_Å": {"In–C": 2.158}, "bond_order": 0.83, "relaxed_force_constant_N_per_m": 187, "ligand's_intrinsic_charge_e": -0.34}, {"ligand": "OH", "count": 1, "distances_Å": {"In–O": 2.04}, "bond_order": 0.7, "relaxed_force_constant_N_per_m": 228, "ligand's_intrinsic_charge_e": -0.55}, {"ligand": "dmp", "count": 1, "binds": "by 2 of its 2 possible donor atoms", "distances_Å": {"In–C": 2.171, "In–N": 2.401}, "sum_of_those_bonds'_orders": 1.1, "ligand's_intrinsic_charge_e": -0.13}], "angles_degrees": {"C–In–C": [137], "C–In–N": [82, 106], "C–In–O": [107, 115], "N–In–O": [94]}, "centre's_charge_e": {"intrinsic": 1.01, "Bader": 1.42}, "dipole_moment_D": 3.69, "highest_filled_level_eV": -6.57, "orbital_gap_eV": 6.17, "zero_point_energy_kJ_per_mol": 568.8, "entropy_at_298_K_J_per_mol_K": 478, "strongest_harmonic_infrared_bands_[cm⁻¹,km/mol]": [[532, 115], [711, 48], [748, 57], [3006, 119], [3031, 68]], "atoms_Å": "In 0.000 0.000 0.000; C 0.454 -0.924 1.897; H 0.764 -0.163 2.616; H -0.426 -1.429 2.296; H 1.253 -1.659 1.798; O -1.213 1.636 0.113; H -1.537 1.826 0.993; C 0.120 -0.543 -2.098; C 1.442 -0.001 -2.635; C 1.803 1.348 -2.031; N 1.943 1.292 -0.568; C 1.884 2.629 0.011; C 3.169 0.616 -0.168; H 0.027 -1.614 -2.278; H -0.725 -0.052 -2.588; H 2.249 -0.715 -2.445; H 1.416 0.126 -3.723; H 2.725 1.751 -2.474; H 0.998 2.057 -2.242; H 0.907 3.066 -0.197; H 2.679 3.271 -0.390; H 2.004 2.562 1.093; H 4.056 1.146 -0.539; H 3.218 0.566 0.920; H 3.187 -0.403 -0.555"}}, {"species": "CH4", "name": "methane", "formula": "CH4", "smiles": "C", "spin": "singlet"}], "run_times": ["search over shapes, conformers and spins, with the learned potential OrbMol-v2, 4 runs (3 to 27 atoms): 13 to 199 s each on 4 vCPUs (AMD EPYC).", "PBE0-D3(BJ) relaxations and vibrations, in the DFT code (27 atoms): 184 s on 16 vCPUs (AMD EPYC).", "single points in four functionals, with PBE0's charges and bond orders, in the DFT code, 2 runs (27 to 30 atoms): 122 to 181 s each on 16 vCPUs (AMD EPYC).", "PBE0-D3(BJ) relaxations and vibrations, in the DFT code, 2 runs (3 to 5 atoms): 7 s each on 4 vCPUs (AMD EPYC).", "single points in four functionals, with PBE0's charges and bond orders, in the DFT code, 2 runs (3 to 5 atoms): 13 to 14 s each on 4 vCPUs (AMD EPYC).", "PBE0-D3(BJ) relaxations and vibrations, in the DFT code (25 atoms): 304 s on 8 vCPUs (AMD EPYC).", "single points in four functionals, with PBE0's charges and bond orders, in the DFT code (25 atoms): 231 s on 8 vCPUs (AMD EPYC).", "PBE0 single points without and with spin–orbit coupling, in the DFT code, 3 runs (25 to 30 atoms): 19 to 22 s each on 8 vCPUs (AMD EPYC).", "CCSD(T) in a triple-zeta basis, and MP2 in a quadruple-zeta one, in the DFT code, 2 runs (25 to 27 atoms): 26 to 31 s each on one H200.", "PBE0 single points without and with spin–orbit coupling, in the DFT code, 2 runs (3 to 5 atoms): 3 s each on 4 vCPUs (AMD EPYC).", "CCSD(T) in a triple-zeta basis, and MP2 in a quadruple-zeta one, in the DFT code, 2 runs (3 to 5 atoms): 3 to 5 s each on 4 vCPUs (AMD EPYC).", "search for the saddle point, with the learned potential OrbMol-v2 (30 atoms): 395 s on 4 vCPUs (Intel Xeon).", "PBE0-D3(BJ) saddle search and vibrations, in the DFT code (30 atoms): 214 s on 16 vCPUs (AMD EPYC).", "CCSD(T) in a triple-zeta basis, and MP2 in a quadruple-zeta one, in the DFT code (30 atoms): 49 s on one H100."]}